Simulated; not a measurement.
{"formula": "AuSnTe3", "space_group": "P-1", "property": "electric field gradients and quadrupole couplings", "method": {"name": "r²SCAN+rVV10", "program": "dft", "known_error": "These runs use's own PAW data, which differ from the ground state's."}, "notes": ["The gradients are for atoms at rest. Vzz is the tensor's principal value of largest size. A coupling is the size of eQVzz/h, for the isotope's tabulated quadrupole moment Q (Stone, IAEA, INDC(NDS)-0833, 2021). A site's number counts its element's sites in the structure's order.", "Spin–orbit coupling is left out, which can move the gradients at and beside Au, Sn and Te. In our tests it moved some heavy elements' by next to nothing, and Bi's in Bi₂Se₃ by over half.", "The remaining notes are on the crystal's structure and ground state.", "The crystal's structure is within 0.1 Å of space group C2/m."], "caution": "Some of these results are doubtful; see the notes after them.", "values": {"sites": {"Au": {"Vzz_1e21_V_per_m2": 22.8, "asymmetry": 0.48, "Vzz_axis": "at 89° to its shortest bond (to Te)", "isotope": "197Au", "quadrupole_coupling_size_MHz": 302, "highest_NQR_line_MHz": 157}, "Sn": {"Vzz_1e21_V_per_m2": -10.9, "asymmetry": 0.4}, "Te1": {"Vzz_1e21_V_per_m2": 57.7, "asymmetry": 0.07}, "Te2": {"Vzz_1e21_V_per_m2": -52.0, "asymmetry": 0.23}, "Te3": {"Vzz_1e21_V_per_m2": -28.9, "asymmetry": 0.5}}}, "structure": {"cell": {"a": 4.124, "b": 6.464, "c": 13, "alpha": 82.36, "beta": 80.83, "gamma": 71.65}, "sites": [["Au", "2i", 0.2482, 0.3571, 0.1482], ["Sn", "2i", 0.4303, 0.7917, 0.3439], ["Te", "2i", 0.074, 0.4455, 0.3959], ["Te", "2i", 0.1188, 0.9265, 0.8408], ["Te", "2i", 0.3818, 0.356, 0.8714]], "relaxed_in": "r²SCAN+rVV10", "starting_structure": "a calculated one from the Alexandria database"}, "ground_state": {"method": "r²SCAN+rVV10", "program": "dft", "energy_above_hull_meV_per_atom": 74, "magnetic_order": "none"}, "notes_on_the_results": {"notes": ["By Löwdin's projections in the DFT code, Au's d orbitals hold 9.60 electrons, and dxy + dx²−y² − (dxz + dyz)/2 − dz² is −0.23, with z along the axis of Vzz. These counts move charge from anions to cations, so they compare only between sites with like neighbours, and to about 0.03 electron. A positive imbalance makes Vzz more positive, but uneven p orbitals, which aren't counted, often outweigh it.", "The gradient at Au is less sure than the known error says. Those of linear gold(I) were 11 to 38% too small, and those of square-planar gold(III) up to 1.9 mm/s off, most of all where the measured one is near zero.", "At Sn, Te1, Te2 and Te3, a coarser mesh of k-points may change the gradient by up to a quarter, or by 0.04 × 10²¹ V/m² where it is small."]}, "run_times": {"this_property": ["r²SCAN+rVV10 single point with electric field gradients (10 atoms, 1,320 k-points): 2.7 min on 16 vCPUs (Intel Xeon).", "r²SCAN+rVV10 single point with electric field gradients on a coarser k-mesh as a check (10 atoms, 640 k-points): 2.2 min on 16 vCPUs (Intel Xeon).", "r²SCAN+rVV10 single point (10 atoms, 288 k-points): 35 s on 16 vCPUs (AMD EPYC).", "Together these used 87 vCPU-minutes."]}}